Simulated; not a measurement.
{"formula": "Sc2BiTe", "space_group": "R3m", "property": "relaxed structure and formation energy", "method": {"name": "r²SCAN+rVV10", "program": "our DFT code", "known_error": "On compounds with a large volume per atom in our tests, it missed measured formation enthalpies by 0.06 eV per atom and volumes by 1.7% on average. Its competing phases and elements may have used any of our builds. Put on one zero, their energies agreed within 0.13 meV per atom in nine of ten, but about one magnetic run in fifty ended in another state."}, "notes": ["A learned potential took the relaxation's first steps, and DFT finished it. No distortion of lower symmetry was looked for, except any that an order of spins or orbitals brings, so the crystal may be unstable against one.", "The values with spin–orbit coupling rest on a further run, with no atom moved and the spins started along c. All the others leave it out. In our tests on six compounds, our DFT code and VASP differed by 0.01 eV per atom on average in the coupling's effect on the formation energy.", "The hull is built from a list of measured and predicted phases of these elements, in the same method. Most of those were relaxed by a learned potential and then loosely by DFT, which in a few left the potential's cell as it was.", "In our tests the cohesive energies of 22 transition metals missed by 0.4 eV per atom on average, and a compound carries its elements' errors in proportion.", "Without spin–orbit coupling, which lowers free atoms of Tl, Pb, Bi and Po, the cohesive energy is too high.", "The states at the Fermi level are averaged over about 0.1 eV.", "A label such as Sc1 counts that element's sites, in the structure's order.", "The formation energy is relative to hcp Sc (ferromagnetic in r²SCAN+rVV10, unlike the real metal; the moments lower that metal by about 40 meV per Sc atom), rhombohedral Bi and trigonal Te."], "caution": "Some of these results are doubtful; see the notes after them.", "structure": {"cell": {"a": 4.105, "c": 21.662}, "sites": [["Sc", "3a", 0, 0, 0], ["Sc", "3a", 0, 0, 0.1715], ["Bi", "3a", 0, 0, 0.5831], ["Te", "3a", 0, 0, 0.754]], "relaxed_in": "r²SCAN+rVV10", "before_relaxation": {"source": "a calculated one from the Alexandria database", "space_group": "R3m", "cell": {"a": 4.132, "c": 21.796}, "sites": [["Sc", "3a", 0, 0, 0], ["Sc", "3a", 0, 0, 0.1708], ["Bi", "3a", 0, 0, 0.5832], ["Te", "3a", 0, 0, 0.7534]]}}, "values": {"formation_energy_eV_per_atom": -1.03, "energy_above_hull_meV_per_atom": 99, "cohesive_energy_eV_per_atom": 4.4, "band_gap_eV": 0.0, "states_at_fermi_level_per_eV_per_atom": 0.48, "unenhanced_sommerfeld_coefficient_mJ_per_K2_per_mol_of_atoms": 1.14, "density_g_per_cm3": 6.72, "volume_Å3_per_atom": 26.34, "magnetic_order": "ferromagnetic", "kind_of_order_is_decided_in_this_method": false, "net_moment_μB_per_formula_unit": 0.63, "formation_energy_with_spin_orbit_eV_per_atom": -1.015, "band_gap_with_spin_orbit_eV": 0.0, "states_at_fermi_level_with_spin_orbit_per_eV_per_atom": 0.48, "dimensions_of_bonding": 3, "is_polar": true, "nearest_neighbours_Å": {"Sc–Bi": 2.91, "Sc–Te": 2.99}, "neighbours": {"Sc1": "3 Bi at 2.98 Å and 3 Te at 3.03 Å", "Sc2": "3 Bi at 2.91 Å and 3 Te at 2.99 Å", "Bi": "6 Sc (3 at 2.91 and 3 at 2.98 Å) [octahedron]", "Te": "6 Sc (3 at 2.99 and 3 at 3.03 Å) [TeSc₆ trigonal prism]"}, "shortest_distances_of_other_pairs_Å": {"Sc–Sc": 3.71}, "lowest_mixture_of_other_formulas": [{"formula": "Sc6Bi5Te", "space_group": "C2/m", "share_of_atoms": 0.6, "formation_energy_eV_per_atom": -0.947, "structure_is_from": "Alexandria"}, {"formula": "ScTe", "space_group": "P6_3/mmc", "share_of_atoms": 0.4, "formation_energy_eV_per_atom": -1.363, "structure_is_from": "the Materials Project"}], "energy_above_that_mixture_meV_per_atom": 83}, "notes_on_the_results": {"notes": ["Through its 3 Te, each Sc shares a face with 1 Sc, and corners with 12 Sc (Sc–Te–Sc 85 to 134°). That count leaves out Bi.", "The crystal lies 99 meV per atom above another structure of this formula, one from OQMD in space group Pbcm. That structure has a formation energy of −1.129 eV per atom and 26.4 Å³ per atom, and is listed with 16 atoms in its primitive cell. On its own mesh of k-points, that structure's gap is zero in r²SCAN+rVV10.", "The magnetic order is undecided, since the lowest states are too close to rank with confidence. DFT often gives a metal weak moments that the real one lacks, so this one's may not be real."]}, "run_times": {"relaxation_and_ground_state": ["The learned potential PET-MAD, first guess at the structure, which DFT may not use (4 atoms): 12 s on 4 vCPUs (AMD EPYC).", "Our DFT code, r²SCAN+rVV10 single point, 6 runs: from 6 s (4 atoms, 338 k-points, light settings) to 18 s (8 atoms, 169 k-points, spin-polarised, light settings) on 4 vCPUs (AMD EPYC), summing to 75 s.", "Our DFT code, r²SCAN+rVV10 single point, 3 runs (spin-polarised): from 26 s (8 atoms, 196 k-points, light settings) to 1.7 min (16 atoms, 512 k-points) on 16 vCPUs (AMD EPYC), summing to 2.8 min.", "Our DFT code, r²SCAN+rVV10 relaxation, 2 runs (4 atoms, spin-polarised, 4 steps): 11 s (392 k-points) and 24 s (2,048 k-points) on 16 vCPUs (AMD EPYC).", "Our DFT code, r²SCAN+rVV10 single point (8 atoms, 196 k-points, spin-polarised, light settings): 28 s on 16 vCPUs (AMD EPYC).", "Our DFT code, r²SCAN+rVV10 single point with band energies (4 atoms, 2,048 k-points, bands at 213 k-points, spin-polarised): 20 s on 16 vCPUs (AMD EPYC).", "Our DFT code, r²SCAN+rVV10 single point with density of states (4 atoms, 1,372 k-points, spin-polarised): 17 s on 16 vCPUs (AMD EPYC).", "Our DFT code, r²SCAN+rVV10+SOC single point with density of states (4 atoms, 1,372 k-points): 31 s on 16 vCPUs (AMD EPYC).", "Together these used 85 vCPU-minutes."]}}